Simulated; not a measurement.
{"formula": "K2UPuS6", "space_group": "P2_1/c", "property": "magnetic ordering temperature, exchange couplings and magnons", "method": {"name": "r²SCAN+rVV10 fit to collinear orders' energies, with a classical Monte Carlo", "program": "The DFT code and UppASD 6.0.2", "known_error": "Our tests had too few crystals with such spins to give its error."}, "notes": ["The couplings are from the energies of collinear orders, with the relaxed crystal held. 13 runs were made, in cells of up to 40 atoms. The k-meshes have 16 to 36 points.", "The Curie–Weiss temperature is much rougher than an ordering temperature, and can have the wrong sign where couplings compete.", "With the same couplings, quantum spins S would have mean-field and Curie–Weiss temperatures (S + 1)/S times as large as these classical ones.", "The remaining notes are on the crystal's structure and ground state.", "A partly filled 5f shell has several states in r²SCAN, and a calculation can end in one that is up to 0.1 eV per atom above the lowest, with another gap and another ranking of the magnetic orders.", "r²SCAN puts the filled 5f levels of plutonium too high and the empty ones too low, so the real gap may be much wider than r²SCAN's.", "r²SCAN+rVV10 can choose the wrong magnetic order, or give one to a crystal that really has none."], "caution": "Some of these results are doubtful; see the notes after them.", "structure": {"cell": {"a": 7.131, "b": 7.274, "c": 12.471, "beta": 124.83}, "sites": [["K", "4e", 0.2405, 0.0396, 0.75], ["U", "2a", 0, 0, 0], ["Pu", "2d", 0.5, 0, 0.5], ["S", "4e", 0.1714, 0.2162, 0.4673], ["S", "4e", 0.2557, 0.703, 0.47], ["S", "4e", 0.3056, 0.011, 0.2442]], "relaxed_in": "r²SCAN+rVV10", "starting_structure": "a calculated one from the Alexandria database"}, "values": {"curie_temperature_K": null}, "ground_state": {"method": "r²SCAN+rVV10", "program": "dft", "energy_above_hull_meV_per_atom": 93, "magnetic_order": "ferromagnetic"}, "notes_on_the_results": {"notes": ["The fit is too poor for any of the figures below to be given as a value. Such a misfit comes from couplings of more than two spins, from orbitals that are filled differently in different orders, or from longer couplings than could be fitted.", "They are fitted to E = −Σ J e·e over pairs of unit vectors, so a positive J favours parallel spins. There are 4 couplings, out to 7.3 Å, which take in those of longer bonds. Of the couplings, 2 are too small to tell from none, and taken as none. The fit misses the energies by 2.2 meV per spin, where those energies span 11 meV per spin. The spins are Pu 4.0 μB, by the orders' net moments. Spin–orbit coupling is left out, and the functional describes the f moments of Pu badly, so what follows may be far from the truth.", "The chief couplings in meV, each with the first atom's number of such neighbours: Pu–Pu +1.45 (4 at 7.22 Å), +1.43 (4 at 7.22 Å).", "All of one atom's couplings add up to: Pu +11.5 meV.", "In the model this order is stable against every small turn, so no spiral, canting or other order lies lower.", "In a classical Monte Carlo (UppASD) it orders at 34 K, against 45 K in mean field. The Curie–Weiss temperature is +45 K for these classical spins.", "Magnons, by UppASD's linear spin-wave theory without anisotropy: their band is 11 meV wide, and the stiffness D of ħω = Dq² is 47 meV Å², the geometric mean of three principal values that run from 37 to 75. That is an exchange stiffness A of 0.28 pJ/m.", "The remaining notes are on the crystal's structure and ground state.", "The ground state's moments on plutonium are the spins alone, without the orbital moments that spin–orbit coupling brings. The real moments on plutonium, and their order, may be quite different, or they may vanish."]}, "run_times": {"this_property": ["r²SCAN+rVV10 single point, 13 runs (spin-polarised): from 80 s (20 atoms, 36 k-points) to 7.8 min (40 atoms, 16 k-points) on 16 vCPUs, summing to 43 min.", "UppASD, classical Heisenberg Monte Carlo temperature scan with the model's ground state and spin waves (2 spins and 8 couplings per cell, supercells of some thousands of spins): 21 s on 16 vCPUs (AMD EPYC).", "Together these used 12 vCPU-hours."]}}